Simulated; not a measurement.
{"formula": "Na2Li(NH2)3", "space_group": "P4_2/m", "property": "point defect", "of": {"defect": "interstitial Li"}, "method": {"name": "r²SCAN supercell at one k-point, searched from several starting structures in PBEsol, corrected for its size, and set against HSE06's band edges", "program": "VASP 6.6.1, with our DFT code for the band edges and the permittivity, and pydefect 0.10.1 for the correction"}, "notes": ["Charges from +1 to −1 were calculated, in a supercell of 96 atoms whose images lie 8.8 Å apart. There, at one mean-value k-point, away from Γ, VASP relaxed six defect structures with PBEsol, and then, with r²SCAN, the best at each charge that the defect held. A relaxation stops, often at its first step in the second functional, once it is predicted to gain under 4 meV more in the first or 8 meV in the second, and that gain is counted. One that runs out of steps may have up to 50 meV left. The size correction (after Kumagai and Oba) uses a static permittivity of 14.7 to 16.1 by axis.", "Only its likeliest places were calculated, so a lower one may have been missed. Only the nearest neighbours are listed, so longer bonds may be left out. HSE06 often makes so wide a gap too narrow, by a few tenths of an eV or, in the widest, by over 2 eV, so levels may lie further from one edge or both than is given, and one just inside the true gap may be missed. The edges' error also passes into the formation energies of charged states, and of those with a shallow or localised carrier.", "The remaining notes are on the crystal's structure and ground state.", "The gap in r²SCAN is typically 20 to 30% too narrow, by our tests."], "structure": {"cell": {"a": 6.2, "c": 10.866}, "sites": [["Na", "2a", 0, 0, 0], ["Na", "2f", 0.5, 0.5, 0.25], ["Na", "4i", 0, 0.5, 0.1425], ["Li", "4j", 0.3578, 0.3473, 0], ["N", "4j", 0.2742, 0.6607, 0], ["N", "8k", 0.2015, 0.7236, 0.3389], ["H", "8k", 0.0557, 0.6554, 0.3586], ["H", "8k", 0.1652, 0.1627, 0.2266], ["H", "8k", 0.2432, 0.3082, 0.4263]], "relaxed_in": "r²SCAN", "starting_structure": "a calculated one from the Materials Project"}, "values": {"host_band_gap_eV": 3.99, "stable_charges": [1, 0], "transition_levels": [{"charges": "+1/0", "above_valence_band_eV": 3.96, "below_conduction_band_eV": 0.03, "kind": "shallow donor"}], "formation_energy_with_fermi_level_at_valence_band_top_eV": {"+1": -2.45, "0": 1.51}, "formation_energy_with_fermi_level_in_mid_gap_eV": -0.46, "growth_for_these_energies": {"chemical_potentials_from_elements_at_0_K_eV": {"Li": -0.6}, "in_equilibrium_with": ["solid NaH from the Materials Project", "solid Li₂NH from the Materials Project", "solid LiNH₂ from the Materials Project"]}, "opposite_growth": {"chemical_potentials_from_elements_at_0_K_eV": {"Li": -1.02}, "in_equilibrium_with": ["N₂ gas at 1000 K and 1 bar", "solid NaH from the Materials Project", "solid LiNH₂ from the Materials Project"], "adds_to_formation_energy_eV": 0.42}}, "ground_state": {"method": "r²SCAN", "program": "our DFT code", "energy_above_hull_meV_per_atom": 0, "magnetic_order": "none"}, "notes_on_the_results": {"notes": ["Aligned by the mean electrostatic potential, HSE06's valence-band top lies 0.65 eV below r²SCAN's, and its conduction-band bottom 0.21 eV above r²SCAN's, whose gap is 3.13 eV with the supercell's settings. Unless it is said below, a deep level stays put while those edges move, so its depth changes by that edge's shift.", "The level (+1/0) is shallow: no deeper state of its electron was found by a search that began in PBEsol, and a hydrogen-like model with a calculated band mass of 0.47 free-electron masses binds it by roughly 0.026 eV.", "At a charge of +1, it has 4 N at 2.02 to 2.10 Å, 1 Li at 2.04 Å and 2 Na at 2.40 Å.", "By these energies the crystal can't form from H₂ and N₂ at 1000 K and 1 bar (−0.71 eV for H and −1.03 eV for N), so the growth that needs the least of those gases is taken, whether or not it is the best. From its element at 0 K, whatever else that would form, it costs 0.60 eV less.", "With the Fermi level less than 2.45 eV above the valence-band top its energy is below zero, so it would form until it had pushed the Fermi level back."], "on_the_method": {"known_error": "This sort of defect wasn't checked systematically, but donors' levels deeper than 0.1 eV were 0.4 eV from measured ones on average, and anion vacancies' 0.6 eV; formation energies were 0.5 eV off for Schottky and Frenkel pairs, nearly all in halides, and a like calculation of neutral oxygen vacancies was 0.8 eV off."}}, "run_times": {"this_property": ["Our DFT code, r²SCAN single point (48 atoms, 36 k-points): 14 s on 4 vCPUs (Intel Xeon).", "Our DFT code, HSE06 single point with band energies (48 atoms, 18 k-points, bands at 1 k-point): 89 s on 16 vCPUs (Intel Xeon).", "Our DFT code, r²SCAN single point with band energies (48 atoms, 75 k-points, bands at 4 k-points): 7 s on 16 vCPUs (Intel Xeon).", "Our DFT code, r²SCAN DFPT Γ-point phonons, permittivity and Born charges with their ground state (48 atoms, 36 k-points, further k-points of its own for the field's response): 76 s on 16 vCPUs (AMD EPYC).", "pydefect, finite-size charge corrections, 6 runs: 2 to 3 s each on 4 vCPUs, summing to 13 s.", "Its runs, timed or not, include those on the perfect crystal, and any on an element, but not those behind its hull of competing phases."]}}